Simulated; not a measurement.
{"formula": "PtCuZn4", "space_group": "C2/m", "property": "electric field gradients and quadrupole couplings", "method": {"name": "r²SCAN", "program": "dft", "known_error": "These runs use's own PAW data, which differ from the ground state's."}, "notes": ["The gradients are for atoms at rest. Vzz is the tensor's principal value of largest size. A coupling is the size of eQVzz/h, for the isotope's tabulated quadrupole moment Q (Stone, IAEA, INDC(NDS)-0833, 2021). A site's number counts its element's sites in the structure's order.", "Spin–orbit coupling is left out, which can move the gradients at and beside Pt. In our tests it moved some heavy elements' by next to nothing, and Bi's in Bi₂Se₃ by over half.", "We haven't compared a gradient at Pt with measurement, so the known error doesn't cover it."], "caution": "Some of these results are doubtful; see the notes after them.", "values": {"sites": {"Pt": {"Vzz_1e21_V_per_m2": 9.42, "asymmetry": 0.58, "Vzz_axis": "along b"}, "Cu": {"Vzz_1e21_V_per_m2": -3.62, "asymmetry": 0.1, "isotope": "63Cu", "quadrupole_coupling_size_MHz": 19.3, "highest_NQR_line_MHz": 9.65}, "Zn1": {"Vzz_1e21_V_per_m2": -2.12, "asymmetry": 0.83, "isotope": "67Zn", "quadrupole_coupling_size_MHz": 6.25, "highest_NQR_line_MHz": 1.7}, "Zn2": {"Vzz_1e21_V_per_m2": 1.72, "asymmetry": 0.18, "isotope": "67Zn", "quadrupole_coupling_size_MHz": 5.09, "highest_NQR_line_MHz": 1.52}}}, "structure": {"cell": {"a": 8.578, "b": 3.649, "c": 5.483, "beta": 108.67}, "sites": [["Pt", "2a", 0, 0, 0], ["Cu", "2c", 0, 0, 0.5], ["Zn", "4i", 0.335, 0, 0.1726], ["Zn", "4i", 0.337, 0, 0.6629]], "relaxed_in": "r²SCAN", "starting_structure": "a calculated one from the Alexandria database"}, "ground_state": {"method": "r²SCAN", "program": "dft", "energy_above_hull_meV_per_atom": 54, "magnetic_order": "none"}, "notes_on_the_results": {"notes": ["At Pt, a coarser mesh of k-points changes the gradient by 6%.", "By Löwdin's projections in the DFT code, Pt's d orbitals hold 9.38 electrons, and dxy + dx²−y² − (dxz + dyz)/2 − dz² is −0.01, with z along the axis of Vzz. These counts move charge from anions to cations, so they compare only between sites with like neighbours, and to about 0.03 electron. A positive imbalance makes Vzz more positive, but uneven p orbitals, which aren't counted, often outweigh it.", "The gradient at Pt is what is left of large parts that cancel.", "At Cu, Zn1 and Zn2, a coarser mesh of k-points may change the gradient by up to a quarter, or by 0.04 × 10²¹ V/m² where it is small.", "Where the asymmetry is near 1, Vzz's sign and axis say little."]}, "run_times": {"this_property": ["r²SCAN single point with electric field gradients (6 atoms, 4,992 k-points): 35 s on 16 vCPUs (Intel Xeon).", "r²SCAN single point with electric field gradients on a coarser k-mesh as a check (6 atoms, 2,304 k-points): 31 s on 4 vCPUs (Intel Xeon).", "r²SCAN single point (6 atoms, 1,323 k-points): 15 s on 16 vCPUs (AMD EPYC).", "Together these used 15 vCPU-minutes."]}}